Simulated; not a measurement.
{"formula": "DyPtSi", "space_group": "Pnma", "property": "phonon-limited electrical resistivity", "method": {"name": "Harmonic phonons and their coupling to the electrons by linear response in r²SCAN, without spin–orbit coupling, and then the Boltzmann equation, whose result our own script scales to the converged plasma energy", "program": "our DFT code", "known_error": "In our tests it gave 0.35 to 1.6 times the measured resistivities of 37 compounds, and typically 0.85 times, but no crystal in those tests has 4f moments."}, "notes": ["The mesh of phonons stands for a supercell 11 Å wide. The electrons' smearing of 0.4 eV, with which the phonons were calculated, can hide a weak charge-density wave. For the sums over the Fermi surface, the phonons and their coupling were interpolated onto a much denser mesh.", "The resistivity that is given without an axis is the inverse of the conductivity's mean over directions, the mean free path is a mean too, and the plasma energy a root mean square.", "The mean free path isn't scaled to the converged plasma energy, and its convergence with the mesh for the Fermi surface wasn't checked. With an eighth of the points on the mesh for the Fermi surface, the resistivity comes out within 1%, and the wire's differs by under 1%. The full mesh's density of states is within 3% of the converged one. The phonons' own mesh wasn't refined. At q = (0, 0, 0.5), q = (0, 0.5, 0.5), q = (0.5, 0, 0.5) and q = (0.5, 0.5, 0.5) in the reciprocal axes of the cell that is given, where a distortion would double the primitive cell, the phonons are merely interpolated, so an instability there could be missed.", "The 4f moments of Dy, which would scatter the carriers too, are left out. Spin–orbit coupling is left out, which may matter with Pt.", "In our tests on 20 superconductors, λ in r²SCAN was typically 1.5 times the value inferred from experiment.", "The remaining notes are on the crystal's structure and ground state.", "A real form can lie above another if it is made at high pressure or temperature. DFT can also misrank two forms, as r²SCAN puts rutile above anatase, and hcp Co above bcc.", "Dy is calculated as trivalent, with its 4f electrons held in the core, so their moment and levels are left out. Its PAW file is pslibrary's, regenerated with an added f projector that was set by agreement with VASP.", "The ground state's values with spin–orbit coupling are our DFT code's without it, plus the changes that VASP finds in r²SCAN, since our DFT code can't add it with our PAW files that hold 4f electrons in the core."], "structure": {"cell": {"a": 7, "b": 4.27, "c": 7.426}, "sites": [["Dy", "4c", -0.0039, 0.25, 0.2011], ["Pt", "4c", 0.1998, 0.25, 0.585], ["Si", "4c", 0.3136, 0.25, 0.9122]], "relaxed_in": "r²SCAN", "starting_structure": "a measured one from the Crystallography Open Database"}, "values": {"resistivity_300K_microohm_cm": 35, "resistivity_by_axis_300K_microohm_cm": {"a": 51, "b": 23, "c": 41}, "resistivity_rise_300K_percent_per_K": 0.36, "resistivity_77K_microohm_cm": 6.3, "resistivity_of_8nm_wire_along_best_of_three_axes_300K_microohm_cm": 34, "current_weighted_mean_free_path_300K_nm": 5.8, "drude_lifetime_300K_fs": 8.2, "electronic_thermal_conductivity_by_wiedemann_franz_300K_W_per_m_K": 21, "plasma_energy_eV": 4.2, "plasma_energy_by_axis_eV": {"a": 3.5, "b": 5.1, "c": 3.8}, "root_mean_square_fermi_speed_1e6_m_per_s": 0.55, "states_of_both_spins_at_fermi_level_per_eV_per_atom": 0.41, "electron_phonon_coupling_lambda": 0.52, "transport_electron_phonon_coupling": 0.53, "phonon_energy_below_which_half_of_the_transport_coupling_lies_meV": 12, "phonon_energy_below_which_half_of_the_resistivity_at_77K_lies_meV": 11}, "ground_state": {"method": "r²SCAN", "program": "our DFT code", "energy_above_hull_meV_per_atom": 9, "magnetic_order_without_4f_moments": "none"}, "notes_on_the_results": {"notes": ["In μΩ cm, the resistivity is 1207 times the transport coupling, λ_tr, over the square of the plasma energy in eV, times 0.96 for how fully 300 K excites the phonons, and times 0.98 for the rest: the current favours the states that scatter least, and the bands change within kT of the Fermi level. The rise with temperature and the value at 77 K are by Ziman's formula, which at 77 K lay 10 to 80% above the full Boltzmann equation in our tests.", "The wire is a square one along b, the best of three directions at right angles, whose walls scatter every electron diffusely. Wires in other directions may differ: in our two tests on cubic metals, they gave up to 7% more in NiAl, and about twice as much in ReO₃.", "The remaining notes are on the crystal's structure and ground state.", "The crystal lies 9 meV per atom above another structure of this formula, one from Alexandria in space group Imm2."]}, "run_times": {"this_property": ["Our DFT code, r²SCAN single point (12 atoms, 54 k-points): 18 s on 4 vCPUs (Intel Xeon).", "Our DFT code, r²SCAN single point (12 atoms, 400 k-points): 6 s on 16 vCPUs (AMD EPYC).", "Our DFT code, r²SCAN relaxation (12 atoms, 168 k-points, 4 steps): 8 s on 16 vCPUs (Intel Xeon).", "Our DFT code, r²SCAN DFPT electron–phonon coupling with its ground state, Boltzmann resistivity and Eliashberg equations (12 atoms, 216 k-points, 8-point q-mesh, 4,096-point fine k- and q-mesh): 68 min on 60 vCPUs (Intel Xeon).", "Together these used 68 vCPU-hours."]}}